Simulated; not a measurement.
{"formula": "ScAlF6", "space_group": "R-3", "property": "relaxed structure and formation energy", "method": {"name": "r²SCAN", "program": "dft", "known_error": "On oxides and halides in our tests, it missed measured formation enthalpies by 0.07 eV per atom and volumes by 1% on average. Its competing phases and elements may have used any of our builds. Put on one zero, their energies agreed within 0.13 meV per atom in nine of ten, but about one magnetic run in fifty ended in another state."}, "notes": ["The hull is built from a list of measured and predicted phases of these elements, in the same method. Most of those were relaxed by a learned potential and then loosely by DFT, which in a few left the potential's cell as it was.", "In our tests the cohesive energies of 22 transition metals missed by 0.4 eV per atom on average, and a compound carries its elements' errors in proportion.", "The formation energy is relative to hcp Sc (ferromagnetic in r²SCAN, unlike the real metal; the moments lower that metal by about 40 meV per Sc atom), fcc Al and F₂ molecules.", "The gap of a halide in r²SCAN is typically 25 to 35% too narrow, by our tests."], "structure": {"cell": {"a": 5.223, "c": 13.234}, "sites": [["Sc", "3a", 0, 0, 0], ["Al", "3b", 0, 0, 0.5], ["F", "18f", 0.0817, 0.3138, 0.5787]], "relaxed_in": "r²SCAN", "before_relaxation": {"source": "a calculated one from the Open Quantum Materials Database", "space_group": "R-3", "cell": {"a": 4.784, "c": 13.159}, "sites": [["Sc", "3a", 0, 0, 0], ["Al", "3b", 0, 0, 0.5], ["F", "18f", 0.0049, 0.3101, 0.5789]]}}, "values": {"formation_energy_eV_per_atom": -4.068, "energy_above_hull_meV_per_atom": 0, "cohesive_energy_eV_per_atom": 5.68, "band_gap_eV": 7.52, "gap_is_direct": true, "least_direct_gap_eV": 7.52, "density_g_per_cm3": 2.96, "volume_Å3_per_atom": 13.03, "magnetic_order": "none", "dimensions_of_bonding": 3, "is_polar": false, "nearest_neighbours_Å": {"Al–F": 1.8, "Sc–F": 2.01}, "neighbours": {"Sc": "6 F at 2.01 Å [ScF₆ octahedron]", "Al": "6 F at 1.80 Å [AlF₆ octahedron]", "F": "1 Al at 1.80 Å and 1 Sc at 2.01 Å (Al–F–Sc 156°)"}, "shortest_distances_of_other_pairs_Å": {"Sc–Al": 3.74}, "lowest_mixture_of_other_formulas": [{"formula": "AlF3", "space_group": "R-3c", "share_of_atoms": 0.5, "formation_energy_eV_per_atom": -3.87, "structure_is_from": "the Materials Project"}, {"formula": "ScF3", "space_group": "Pm-3m", "share_of_atoms": 0.5, "formation_energy_eV_per_atom": -4.256, "structure_is_from": "the Materials Project"}], "energy_above_that_mixture_meV_per_atom": -5}, "notes_on_the_results": {"notes": ["DFT reaches this structure both by itself and after a learned potential has taken the relaxation's first steps. No distortion of lower symmetry was looked for, except any that an order of spins or orbitals brings, so the crystal may be unstable against one.", "Through its 6 F, Sc shares corners with 6 Al. Through its 6 F, Al shares corners with 6 Sc.", "Another structure of this formula, one from our own calculations in space group Fm-3m, lies 3 meV per atom above the crystal, which counts as a tie, and its volume is about 6% larger.", "No moments survive from a start with parallel spins.", "The band gap is direct, at Γ."]}, "run_times": {"relaxation_and_ground_state": ["The learned potential PET-MAD, first guess at the structure, which DFT may not use (8 atoms): 13 s on 4 vCPUs (AMD EPYC).", "r²SCAN single point, 3 runs (8 atoms): from 6 s (100 k-points, spin-polarised) to 7 s (98 k-points, spin-polarised) on 4 vCPUs (Intel Xeon), summing to 19 s.", "r²SCAN relaxation, 3 runs (8 atoms): from 4 s (4×4×4 k-mesh, 2 steps) to 8 s (4×4×4 k-mesh, 7 steps) on 4 vCPUs (Intel Xeon), summing to 19 s.", "r²SCAN single point with band energies, 2 runs (8 atoms, 98 k-points): 5 s (bands at 3 k-points) and 7 s (bands at 90 k-points) on 4 vCPUs (Intel Xeon).", "Together these used 4.2 vCPU-minutes."]}}